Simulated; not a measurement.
{"formula": "CaY5", "space_group": "Cm", "property": "magnetic ground state among collinear orders", "method": {"name": "r²SCAN", "program": "dft", "known_error": "On metals with no moment on V to Ni or in an f shell in our tests, it told rightly whether a magnet has a net moment or is an antiferromagnet in 4 of 7, gave moments to 7 of 18 that have no magnetic order, and made weak magnets' moments several times too large. Its competing phases and elements may have used any of our builds. Put on one zero, their energies agreed within 0.13 meV per atom in nine of ten, but about one magnetic run in fifty ended in another state."}, "notes": ["The moments are spins alone, and a site's is that within a sphere whose radius is about 0.4 of its atom's shortest bond.", "A label such as Y1 counts that element's sites, in the structure's order.", "r²SCAN can give a metal moments that are too large, or that the real one lacks, and can choose the wrong order."], "caution": "Some of these results are doubtful; see the notes after them.", "structure": {"cell": {"a": 13.437, "b": 3.665, "c": 8.693, "beta": 104.65}, "sites": [["Ca", "2a", 0, 0, 0], ["Y", "2a", 0.0582, 0, 0.6062], ["Y", "2a", 0.3312, 0, 0.6642], ["Y", "2a", 0.3876, 0, 0.2827], ["Y", "2a", 0.6687, 0, 0.3364], ["Y", "2a", 0.7249, 0, 0.9411]], "relaxed_in": "r²SCAN", "starting_structure": "a calculated one from the Alexandria database"}, "values": {"magnetic_order": "antiferromagnetic", "kind_of_order_is_decided_in_this_method": true, "net_moment_μB_per_formula_unit": 0.0, "site_moments_μB": {"Ca": [0.17, -0.17], "Y1": [0.32, -0.32], "Y2": [0.36, -0.36], "Y3": [0.34, -0.34], "Y4": [0.3, -0.3], "Y5": [0.31, -0.31]}, "list_of_orders": [{"order": "the ground state's order (spins opposed in all of the Y2–Y3 pairs at 3.57 Å, none of the Y2–Y4 pairs at 3.58 Å, all of the Y3–Y4 pairs at 3.59 Å, none of the Y1–Y2 pairs at 3.61 Å and none of the Y3–Y5 pairs at 3.69 Å)", "energy_meV_per_magnetic_atom": -6.7}, {"order": "spins opposed in none of the Y2–Y3 pairs at 3.57 Å, none of the Y2–Y4 pairs at 3.58 Å, none of the Y3–Y4 pairs at 3.59 Å, all of the Y1–Y2 pairs at 3.61 Å and none of the Y3–Y5 pairs at 3.69 Å", "energy_meV_per_magnetic_atom": -6.5}, {"order": "parallel spins", "energy_meV_per_magnetic_atom": 0}]}, "ground_state": {"method": "r²SCAN", "program": "dft", "energy_above_hull_meV_per_atom": 40}, "notes_on_the_results": {"notes": ["By their coarse meshes of k-points, the list's energies can be several meV off.", "Spins are opposed in all of the Y2–Y3 pairs at 3.58 Å and in all of the Y3–Y4 pairs at 3.59 Å.", "This is the lowest state found from 41 collinear starts. The list's distances and energies, per Y, are from rougher runs with fewer k-points, on the structure relaxed from parallel spins. With the two compared states relaxed and with the full k-points, this state lies 7.8 meV per Y below parallel spins. The list leaves out further states, from +3.8 up."]}}